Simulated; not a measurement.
{"formula": "Mg9ZnGa2", "space_group": "P4/mmm", "property": "electric field gradients and quadrupole couplings", "method": {"name": "r²SCAN", "program": "dft", "known_error": "In our tests on 74 crystals, 83 quadrupole couplings of various elements lay typically 10% from the measured ones, and within 25% four times in five, though small ones can be far off."}, "caution": "Some of these results are doubtful; see the notes after them.", "structure": {"cell": {"a": 4.305, "c": 12.91}, "sites": [["Mg", "1a", 0, 0, 0], ["Mg", "2e", 0, 0.5, 0.5], ["Mg", "2g", 0, 0, 0.3332], ["Mg", "4i", 0, 0.5, 0.1662], ["Zn", "1c", 0.5, 0.5, 0], ["Ga", "2h", 0.5, 0.5, 0.3335]], "relaxed_in": "r²SCAN", "starting_structure": "a guess, made by putting other elements into a known structure and scaling its cell"}, "values": {"sites": null}, "ground_state": {"method": "r²SCAN", "program": "dft", "energy_above_hull_meV_per_atom": 50, "magnetic_order": "none"}, "notes_on_the_results": {"notes": ["The gradients are for atoms at rest. Vzz is the tensor's principal value of largest size, in 10²¹ V/m², and η its asymmetry. C_Q is the size of eQVzz/h, for ⁶⁹Ga, which has spin 3/2 and Q = +171 mb (Stone, IAEA, INDC(NDS)-0833, 2021). A site's number counts its element's sites in the structure's order. None is given as a value, since a gradient at Ga didn't settle.", "The gradient at Ga didn't settle, since its Vzz of about +0.57 changes by 0.18 on a coarser mesh of k-points.", "Vzz at other sites: Mg1 −0.29, Mg2 −0.27, Mg3 −0.21, Mg4 −0.21, Zn −0.31. Vzz at Zn is unsure, since it changes much with the k-points.", "At another element's site that isn't called unsure, a coarser mesh of k-points may change the gradient by up to a quarter, or by 0.04 × 10²¹ V/m² where it is small."]}, "run_times": {"this_property": ["r²SCAN single point with electric field gradients (12 atoms, 768 k-points): 10 s on 16 vCPUs (AMD EPYC).", "r²SCAN single point with electric field gradients (12 atoms, 384 k-points): 19 s on 4 vCPUs (AMD EPYC).", "Together these used 3.9 vCPU-minutes."]}}